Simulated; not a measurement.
{"formula": "RbAgPuSe2S", "space_group": "P2_1/m", "property": "altermagnetism and spin splitting", "method": {"name": "r²SCAN+rVV10", "program": "dft", "known_error": "Its classing of a given order agreed with a second analysis for all 137 antiferromagnets in our tests, so it is as sure as the calculated order and structure."}, "notes": ["These values belong to the calculated collinear order, which may well not be the real one, and another order would have others.", "The values leave out spin–orbit coupling.", "The remaining notes are on the crystal's structure and ground state.", "A partly filled 5f shell has several states in r²SCAN, and a calculation can end in one that is up to 0.1 eV per atom above the lowest, with another gap and another ranking of the magnetic orders.", "The moments on plutonium are the spins alone, without the orbital moment, which opposes the spin and is usually as large or larger. The real moments on plutonium, and their order, may be quite different, or they may vanish. With five 5f electrons plutonium's real moment is about 1 μB at most, and with six it is zero, so a larger spin here doesn't mean a larger real moment.", "r²SCAN puts the filled 5f levels of plutonium too high and the empty ones too low, which can close a gap.", "The ground state's band edges weren't searched for again with spin–orbit coupling, so its gap with that may be too wide. The ground state's two gaps alone don't show whether spin–orbit coupling has inverted the bands.", "r²SCAN+rVV10 can give a metal moments that are too large, or that the real one lacks, and can choose the wrong order."], "caution": "The crystal's structure or ground state is in some doubt; see the notes after the results.", "structure": {"cell": {"a": 8.557, "b": 4.203, "c": 9.859, "beta": 108.19}, "sites": [["Rb", "2e", 0.2629, 0.25, 0.234], ["Ag", "2e", 0.4242, 0.25, 0.9031], ["Pu", "2e", 0.8225, 0.25, 0.3515], ["Se", "2e", 0.3916, 0.25, 0.6283], ["Se", "2e", 0.7532, 0.25, 0.0555], ["S", "2e", 0.9673, 0.25, 0.6393]], "relaxed_in": "r²SCAN+rVV10", "starting_structure": "a calculated one from the Open Quantum Materials Database"}, "values": {"is_altermagnet": false, "largest_spin_moment_within_a_sphere_μB": 4.17}, "ground_state": {"method": "r²SCAN+rVV10", "program": "dft", "energy_above_hull_meV_per_atom": 17, "magnetic_order": "antiferromagnetic", "kind_of_order_is_decided_in_this_method": false}, "notes_on_the_results": {"notes": ["In the calculated order, spins are parallel out to 7.21 Å, and opposed in all of the Pu–Pu pairs at 7.32 Å and in none at 7.68 Å. The real crystal's pattern can be another.", "It isn't an altermagnet, since a translation takes one spin's atoms to the other's, which makes the two spins' bands the same at every k-point. None of the orders that were searched is one.", "The remaining notes are on the crystal's structure and ground state.", "The magnetic order is undecided, since the lowest states are too close to rank with confidence."]}}